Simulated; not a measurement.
{"formula": "Ag2Mn3V3O12", "space_group": "C2/c", "property": "relaxed structure and formation energy", "method": {"name": "r²SCAN+U (U = 1.7 eV on Mn and 1 eV on V)", "program": "dft", "known_error": "On oxides and halides with a U in our tests, it missed measured formation enthalpies by 0.03 eV per atom and volumes by 1% on average. Its competing phases and elements may have used any of our builds. Put on one zero, their energies agreed within 0.13 meV per atom in nine of ten, but about one magnetic run in fifty ended in another state."}, "notes": ["A learned potential took the relaxation's first steps, and DFT finished it. No distortion of lower symmetry was looked for, except any that an order of spins or orbitals brings, so the crystal may be unstable against one.", "The hull is built from a list of measured and predicted phases of these elements, in the same method. Most of those were relaxed by a learned potential and then loosely by DFT, which in a few left the potential's cell as it was.", "The energies of the metals with a U, and of O₂, F₂ and Cl₂, each have a shift that is fitted to measured formation enthalpies.", "A label such as Ag1 counts that element's sites, in the structure's order.", "The formation energy is relative to fcc Ag, Mn's fitted energy, V's fitted energy and O₂'s fitted energy.", "Our list of phases has no other structure of this formula, so none was compared.", "In our tests on oxides of divalent Mn or Ni, the gap in r²SCAN with a U was mostly too narrow, by up to 1.8 eV.", "r²SCAN+U can choose the wrong magnetic order, or give one to a crystal that really has none."], "caution": "Some of these results are doubtful; see the notes after them.", "values": {"formation_energy_eV_per_atom": -1.994, "energy_above_hull_meV_per_atom": 2, "band_gap_eV": 0.32, "gap_is_direct": false, "least_direct_gap_eV": 0.35, "density_g_per_cm3": 4.87, "volume_Å3_per_atom": 12.37, "magnetic_order": "ferromagnetic", "kind_of_order_is_decided_in_this_method": true, "net_moment_μB_per_formula_unit": 14.0, "dimensions_of_bonding": 3, "is_polar": false, "nearest_neighbours_Å": {"V–O": 1.69, "Mn–O": 1.99, "Ag–O": 2.42}, "neighbours": {"Ag1": "6 O (2 at 2.42, 2 at 2.51 and 2 at 2.56 Å) [2 more O at 3.04 Å]", "Ag2": "6 O (2 at 2.43, 2 at 2.44 and 2 at 2.94 Å) [2 more O at 3.23 Å]", "Mn1": "6 O (2 at 2.16, 2 at 2.18 and 2 at 2.19 Å)", "Mn2": "6 O at 1.99 to 2.24 Å [MnO₆ octahedron, uneven bonds, angles 80 to 103°]", "V1 and V2": "4 O at 1.69 to 1.75 Å [VO₄ tetrahedron, angles 105 to 115°]", "O1 and O6": "1 V at 1.73 to 1.75 Å and 2 Mn at 2.03 to 2.24 Å", "O2": "1 V at 1.71 Å, 1 Mn at 1.99 Å (V–O–Mn 125°) and 1 Ag at 2.42 Å", "O3 and O4": "1 V at 1.69 to 1.73 Å, 1 Mn at 2.13 to 2.18 Å (V–O–Mn 122 to 137°) and 2 Ag at 2.43 to 2.56 Å", "O5": "1 V at 1.74 Å, 2 Mn at 2.07 and 2.19 Å and 1 Ag at 2.94 Å"}, "shortest_distances_of_other_pairs_Å": {"Ag–V": 3.21, "Mn–Mn": 3.22, "Mn–V": 3.28, "Ag–Ag": 3.42, "Ag–Mn": 3.47, "V–V": 3.95}, "lowest_mixture_of_other_formulas": [{"formula": "Mn2V2O7", "space_group": "C2/m", "share_of_atoms": 0.55, "formation_energy_eV_per_atom": -2.33}, {"formula": "AgVO3", "space_group": "Cm", "share_of_atoms": 0.25, "formation_energy_eV_per_atom": -1.739, "structure_is_from": "the Materials Project"}, {"formula": "AgMnO2", "space_group": "C2/m", "share_of_atoms": 0.2, "formation_energy_eV_per_atom": -1.402, "structure_is_from": "the Materials Project"}], "energy_above_that_mixture_meV_per_atom": 2}, "structure": {"cell": {"a": 11.863, "b": 13.162, "c": 6.831, "beta": 111.93}, "sites": [["Ag", "4a", 0, 0, 0], ["Ag", "4e", 0, 0.4967, 0.25], ["Mn", "4e", 0, 0.7703, 0.25], ["Mn", "8f", 0.209, 0.3394, 0.6197], ["V", "4e", 0, 0.2066, 0.25], ["V", "8f", 0.2279, 0.3883, 0.1209], ["O", "8f", 0.0411, 0.2781, 0.4817], ["O", "8f", 0.1146, 0.1271, 0.2525], ["O", "8f", 0.1216, 0.099, 0.8233], ["O", "8f", 0.1575, 0.4951, 0.6019], ["O", "8f", 0.1613, 0.3262, 0.8806], ["O", "8f", 0.2154, 0.3183, 0.3272]], "relaxed_in": "r²SCAN+U (U = 1.7 eV on Mn and 1 eV on V)", "before_relaxation": {"source": "a calculated one from the Materials Project", "space_group": "C2/c", "cell": {"a": 12.066, "b": 13.427, "c": 6.932, "beta": 111.6}, "sites": [["Ag", "4a", 0, 0, 0], ["Ag", "4e", 0, 0.493, 0.25], ["Mn", "4e", 0, 0.7699, 0.25], ["Mn", "8f", 0.2084, 0.3389, 0.6174], ["V", "4e", 0, 0.2069, 0.25], ["V", "8f", 0.2276, 0.3885, 0.1186], ["O", "8f", 0.0394, 0.2781, 0.4825], ["O", "8f", 0.1148, 0.1265, 0.2582], ["O", "8f", 0.1217, 0.0994, 0.8264], ["O", "8f", 0.1574, 0.4947, 0.5984], ["O", "8f", 0.1615, 0.3263, 0.8782], ["O", "8f", 0.2141, 0.3188, 0.3258]]}}, "notes_on_the_results": {"notes": ["Through its 6 O, Ag1 shares edges with 2 Ag and 2 Mn, and corners with 2 Mn and 6 V. Through its 6 O, Ag2 shares edges with 2 Ag, 3 Mn and 2 V, and corners with 2 Mn and 2 V. Through its 6 O, Mn1 shares edges with 3 Ag and 2 Mn, and corners with 6 V. Through its 6 O, Mn2 shares edges with 1 Ag and 2 Mn, and corners with 2 Ag and 6 V. Through its 4 O, V1 shares corners with 2 Ag and 6 Mn. Through its 4 O, V2 shares an edge with 1 Ag, and corners with 3 Ag and 6 Mn.", "The relaxed crystal is itself among the listed phases, one from the Materials Project, and the Materials Project or the COD lists a sample in its space group.", "A distortion to a lower symmetry shifts atoms by up to 0.08 Å, which is averaged out in the structure that is given. Before that averaging, half of Mn2 has 6 O at 2.05 to 2.27 Å and half has 6 O at 1.94 to 2.20 Å; half of Mn1 has 6 O (4 at 2.17 and 2 at 2.22 Å) and half has 6 O (4 at 2.16 and 2 at 2.19 Å).", "Occupations of the d shells' natural orbitals, out of 1 for each spin, with U = 1.7 eV on Mn and 1 eV on V: Mn1, majority 0.99 × 3, 0.97 × 2 and minority 0.09, 0.08, 0.04, 0.03, 0.02; half of Mn2, majority 0.99 × 3, 0.97, 0.90 and minority 0.11, 0.09, 0.04 × 2, 0.03; half of Mn2, majority 0.99 × 3, 0.97, 0.54 and minority 0.20, 0.13, 0.07, 0.06, 0.05; V1, majority 0.38, 0.37, 0.35 × 2, 0.32 and minority 0.34, 0.33, 0.31, 0.26, 0.25. Other sites are left out.", "The electrons with a U may settle in several states, and this is the lowest that a search found in this cell.", "The band gap is indirect, from the zone-boundary point k = (0.5, 0.5, −0.5) to a point near k = (0.38, 0.03, −0.11). Both edges of the gap belong to the majority spin. The least direct gap within one spin lies at the zone-boundary point k = (0.5, 0.5, −0.5). Here k is in the reciprocal axes of the conventional cell."]}, "run_times": {"relaxation_and_ground_state": ["The learned potential PET-OMat, first guess at the structure, which DFT may not use (40 atoms): 10 s on 4 vCPUs (Intel Xeon).", "r²SCAN+U single point, 39 runs (spin-polarised): from 16 s (40 atoms, 12 k-points, light settings) to 2.2 min (40 atoms, 96 k-points) on 16 vCPUs (AMD EPYC), summing to 36 min.", "r²SCAN+U search for the lowest filling of the orbitals, 3 runs (40 atoms, 9 k-points, spin-polarised, light settings): 48 to 77 s each on 4 vCPUs (AMD EPYC), summing to 3.1 min.", "r²SCAN+U relaxation, 4 runs (40 atoms, spin-polarised): from 2.1 min (90 k-points, 8 steps) to 4.4 min (96 k-points, 6 steps) on 16 vCPUs (AMD EPYC), summing to 13 min.", "r²SCAN+U single point with band energies, 3 runs (40 atoms, 96 k-points, spin-polarised): from 2.4 min (bands at 15 k-points) to 4.9 min (bands at 70 k-points) on 16 vCPUs (AMD EPYC), summing to 10 min.", "Together these used 16 vCPU-hours."]}}